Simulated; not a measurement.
{"formula": "Pd6Ga2P", "space_group": "P-62m", "property": "electric field gradients and quadrupole couplings", "method": {"name": "r²SCAN", "program": "dft", "known_error": "In our tests on 74 crystals, 83 quadrupole couplings of various elements lay typically 10% from the measured ones, and within 25% four times in five, though small ones can be far off."}, "notes": ["The gradients are for atoms at rest. Vzz is the tensor's principal value of largest size. A coupling is the size of eQVzz/h, for the isotope's tabulated quadrupole moment Q (Stone, IAEA, INDC(NDS)-0833, 2021). A site's number counts its element's sites in the structure's order."], "caution": "Some of these results are doubtful; see the notes after them.", "values": {"sites": {"Pd1": {"Vzz_1e21_V_per_m2": null}, "Pd2": {"Vzz_1e21_V_per_m2": null}, "Ga": {"Vzz_1e21_V_per_m2": 5.71, "asymmetry": 0.0, "Vzz_axis": "along c", "isotope": "69Ga", "quadrupole_coupling_size_MHz": 23.6, "highest_NQR_line_MHz": 11.8}, "P": {"Vzz_1e21_V_per_m2": -0.52, "asymmetry": 0.0}}}, "structure": {"cell": {"a": 6.694, "c": 3.374}, "sites": [["Pd", "3f", 0.2524, 0, 0], ["Pd", "3g", 0.6003, 0, 0.5], ["Ga", "2c", "1/3", "2/3", 0], ["P", "1b", 0, 0, 0.5]], "relaxed_in": "r²SCAN", "starting_structure": "a calculated one from the Alexandria database"}, "ground_state": {"method": "r²SCAN", "program": "dft", "energy_above_hull_meV_per_atom": 0, "magnetic_order": "none"}, "notes_on_the_results": {"notes": ["In 10²¹ V/m², Vzz comes out as −3.1 (asymmetry 0.24) at Pd1 and +2.86 (asymmetry 0.48) at Pd2. That isn't given as a value, since it's what is left of large parts that cancel, on which our codes have disagreed.", "By Löwdin's projections, Ga's p orbital along the axis of Vzz holds 0.65 electrons, and the two across it 0.78 each on average. These counts move charge from anions to cations, so they compare only between sites with like neighbours, and to about 0.03 electron. In our tests an imbalance of under 0.2 electron followed the gradient poorly.", "At P, a coarser mesh of k-points may change the gradient by up to a quarter, or by 0.04 × 10²¹ V/m² where it is small."]}, "run_times": {"this_property": ["r²SCAN single point with electric field gradients (9 atoms, 3,456 k-points): 23 s on 16 vCPUs (AMD EPYC).", "r²SCAN single point with electric field gradients (9 atoms, 1,900 k-points): 62 s on 4 vCPUs (AMD EPYC).", "r²SCAN single point (9 atoms, 960 k-points): 49 s on 4 vCPUs (AMD EPYC).", "Together these used 14 vCPU-minutes."]}}